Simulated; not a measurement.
{"formula": "Sr2Ir3PdGa4", "space_group": "P-4m2", "property": "electric field gradients and quadrupole couplings", "method": {"name": "r²SCAN", "program": "our DFT code", "known_error": "These runs use's own PAW data, which differ from the ground state's."}, "notes": ["The gradients are for atoms at rest. Vzz is the tensor's principal value of largest size. A coupling is the size of eQVzz/h, for the isotope's tabulated quadrupole moment Q (Stone, IAEA, INDC(NDS)-0833, 2021). A site's number counts its element's sites in the structure's order.", "Spin–orbit coupling is left out, which can move the gradients at and beside Ir. In our tests it moved some heavy elements' by next to nothing, and Bi's in Bi₂Se₃ by over half."], "caution": "Some of these results are doubtful; see the notes after them.", "values": {"sites": {"Sr": {"Vzz_1e21_V_per_m2": -1.58, "asymmetry": 0.48, "isotope": "87Sr", "quadrupole_coupling_size_MHz": 11.6, "highest_NQR_line_MHz": 1.9}, "Ir1": {"Vzz_1e21_V_per_m2": 15.3, "asymmetry": 0.0, "Vzz_axis": "along c", "isotope": "191Ir", "quadrupole_coupling_size_MHz": 302, "highest_NQR_line_MHz": 151}, "Ir2": {"Vzz_1e21_V_per_m2": -12.6, "asymmetry": 0.08, "Vzz_axis": "along c (towards a neighbouring Ga)", "isotope": "191Ir", "quadrupole_coupling_size_MHz": 248, "highest_NQR_line_MHz": 124}, "Pd": {"Vzz_1e21_V_per_m2": 10.3, "asymmetry": 0.0, "isotope": "105Pd", "quadrupole_coupling_size_MHz": 165, "highest_NQR_line_MHz": 49.5}, "Ga1": {"Vzz_1e21_V_per_m2": -0.26, "asymmetry": 0.0, "isotope": "69Ga", "quadrupole_coupling_size_MHz": 1.09, "highest_NQR_line_MHz": 0.544}, "Ga2": {"Vzz_1e21_V_per_m2": -0.23, "asymmetry": 0.0, "isotope": "69Ga", "quadrupole_coupling_size_MHz": 0.951, "highest_NQR_line_MHz": 0.476}, "Ga3": {"Vzz_1e21_V_per_m2": 6.27, "asymmetry": 0.76, "isotope": "69Ga", "quadrupole_coupling_size_MHz": 25.9, "highest_NQR_line_MHz": 14.2}}}, "structure": {"cell": {"a": 4.317, "c": 10.263}, "sites": [["Sr", "2g", 0, 0.5, 0.2476], ["Ir", "1a", 0, 0, 0], ["Ir", "2g", 0, 0.5, 0.6278], ["Pd", "1b", 0.5, 0.5, 0], ["Ga", "1c", 0.5, 0.5, 0.5], ["Ga", "1d", 0, 0, 0.5], ["Ga", "2g", 0, 0.5, 0.8733]], "relaxed_in": "r²SCAN", "starting_structure": "a calculated one from the Alexandria database"}, "ground_state": {"method": "r²SCAN", "program": "our DFT code", "energy_above_hull_meV_per_atom": 23, "magnetic_order": "none"}, "notes_on_the_results": {"notes": ["By Löwdin's projections in our DFT code, Ir1's d orbitals hold 8.16 electrons, and dxy + dx²−y² − (dxz + dyz)/2 − dz² is −0.15, with z along the axis of Vzz; Ir2's d orbitals hold 8.22 electrons, and dxy + dx²−y² − (dxz + dyz)/2 − dz² is +0.04, with z along the axis of Vzz. These counts move charge from anions to cations, so they compare only between sites with like neighbours, and to about 0.03 electron. A positive imbalance makes Vzz more positive, but uneven p orbitals, which aren't counted, often outweigh it.", "The gradient at Pd is what is left of large parts that cancel. In our repeats of gradients over 0.3 × 10²¹ V/m² that passed our other checks, our DFT code's and VASP's sizes differed by over a quarter at 3 of 36 sites of Pd.", "The gradient at Ir1 and Ir2 is less sure than the known error says.", "At Sr, Pd, Ga1, Ga2 and Ga3, a coarser mesh of k-points may change the gradient by up to a quarter, or by 0.04 × 10²¹ V/m² where it is small."]}, "run_times": {"this_property": ["Our DFT code, r²SCAN single point with electric field gradients (10 atoms, 2,048 k-points): 3.6 min on 4 vCPUs (Intel Xeon).", "Our DFT code, r²SCAN single point with electric field gradients on a coarser k-mesh as a check (10 atoms, 968 k-points): 1.7 min on 4 vCPUs (Intel Xeon).", "Our DFT code, r²SCAN single point (10 atoms, 486 k-points): 45 s on 4 vCPUs (AMD EPYC).", "Together these used 24 vCPU-minutes."]}}